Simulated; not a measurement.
{"formula": "C9H7NS2", "space_group": "P2_1/c", "property": "relaxed structure and formation energy", "method": {"name": "r²SCAN+rVV10", "program": "dft", "known_error": "On molecular and organic crystals with hydrogen in our tests, none with a Hubbard U, it put 14 formation energies 0.1 eV per atom below their measured enthalpies, and made volumes 5% too small, on average. Its competing phases and elements may have used any of our builds. Put on one zero, their energies agreed within 0.13 meV per atom in nine of ten, but about one magnetic run in fifty ended in another state."}, "notes": ["The hull is built from a list of measured and predicted phases of these elements, in the same method. Most of those were relaxed by a learned potential and then loosely by DFT, which in a few left the potential's cell as it was.", "The formation energy leaves out zero-point energy, which matters with so much hydrogen, and in our tests those of compounds rich in N–H bonds lay 0.06 to 0.19 eV per atom below their measured enthalpies.", "The cohesive energy is relative to free atoms, and not to free molecules.", "An organic compound can lie far above the hull and still keep, since its bonds change only over high barriers.", "The groups are judged by their atoms' distances, and leave out bonds to metals.", "A label such as C1 counts that element's sites, in the structure's order.", "The formation energy is relative to graphite, H₂ molecules, N₂ molecules and orthorhombic S₈.", "Our list of phases has no other structure of this formula, so none was compared.", "In a crystal of molecules, the gap in r²SCAN+rVV10 was typically 35 to 45% narrower than by G₀W₀ in our tests."], "caution": "Some of these results are doubtful; see the notes after them.", "values": {"formation_energy_eV_per_atom": 0.02, "energy_above_hull_meV_per_atom": 187, "cohesive_energy_eV_per_atom": 5.07, "band_gap_eV": 2.95, "gap_is_direct": true, "least_direct_gap_eV": 2.95, "density_g_per_cm3": 1.52, "volume_Å3_per_atom": 11.11, "magnetic_order": "none", "covalent_groups_of_non_metals_per_formula_unit": {"C9H7NS2": 1}, "dimensions_of_bonding": 0, "is_polar": false, "nearest_neighbours_Å": {"H–N": 1.03, "C–H": 1.08, "C–N": 1.35, "C–C": 1.36, "C–S": 1.68}, "neighbours": {"C1": "1 N at 1.35 Å and 2 S at 1.68 and 1.73 Å", "C2": "1 H at 1.08 Å, 1 C at 1.36 Å and 1 S at 1.72 Å (C–C–S 111°)", "C3": "2 C at 1.36 and 1.46 Å and 1 N at 1.38 Å", "C4, C6, C7, C8 and C9": "1 H at 1.08 to 1.09 Å and 2 C at 1.39 to 1.40 Å (C–C–C 120°)", "C5": "3 C (2 at 1.40 and 1 at 1.46 Å)", "H1": "1 N at 1.03 Å, facing 1 S at 2.27 Å (N–H···S 166°)", "H2, H3, H4, H5, H6 and H7": "1 C at 1.08 to 1.09 Å", "N": "1 H at 1.03 Å and 2 C at 1.35 and 1.38 Å (C–N–C 117°)", "S1": "2 C at 1.72 and 1.73 Å (92° apart)", "S2": "1 C at 1.68 Å"}, "lowest_mixture_of_other_formulas": [{"formula": "C", "share_of_atoms": 0.434}, {"formula": "(NH4)2S5", "space_group": "P2_1/c", "share_of_atoms": 0.296, "formation_energy_eV_per_atom": -0.3, "structure_is_from": "the Materials Project"}, {"formula": "CH4", "space_group": "I-43m", "share_of_atoms": 0.197, "formation_energy_eV_per_atom": -0.258, "structure_is_from": "the Materials Project"}, {"formula": "(NH4)2S", "space_group": "Fm-3m", "share_of_atoms": 0.072, "formation_energy_eV_per_atom": -0.377, "structure_is_from": "OQMD"}], "energy_above_that_mixture_meV_per_atom": 187}, "measured": ["Measured at an unlisted temperature: a = 6.242 Å, b = 11.575 Å, c = 13.026 Å and β = 106.20° (Carletta et al., Crystal Growth & Design, 2015; COD 4513073). The relaxed volume is 6.6% smaller. In the measured cell, the relaxed fractional coordinates put every atom but H within 0.19 Å of its measured place, and every H within 0.37 Å. A measured place of H is often rough, above all where it was found with X-rays, which hardly see H and put it too near the atom that it is bonded to.", "Measured: volume 11.28 Å³/atom (295 K, diffraction)."], "structure": {"cell": {"a": 5.585, "b": 11.72, "c": 13.5, "beta": 107.12}, "sites": [["C", "4e", -0.0021, 0.1306, 0.3725], ["C", "4e", 0.1345, 0.6667, 0.625], ["C", "4e", 0.2005, 0.7328, 0.5544], ["C", "4e", 0.2892, 0.5913, 0.4337], ["C", "4e", 0.3282, 0.6996, 0.4788], ["C", "4e", 0.3923, 0.2561, 0.6226], ["C", "4e", 0.4094, 0.5596, 0.3615], ["C", "4e", 0.4317, 0.1357, 0.1671], ["C", "4e", 0.4889, 0.7242, 0.95], ["H", "4e", 0.1413, 0.5953, 0.0046], ["H", "4e", 0.1761, 0.5778, 0.6421], ["H", "4e", 0.1635, 0.5322, 0.4552], ["H", "4e", 0.2691, 0.1959, 0.6445], ["H", "4e", 0.3416, 0.1104, 0.2248], ["H", "4e", 0.3755, 0.0242, 0.8262], ["H", "4e", 0.5233, 0.6404, 0.9854], ["N", "4e", 0.1285, 0.6549, 0.0592], ["S", "4e", 0.0205, 0.2456, 0.8056], ["S", "4e", 0.1224, 0.0036, 0.3577]], "relaxed_in": "r²SCAN+rVV10", "before_relaxation": {"source": "a measured one from the Crystallography Open Database", "space_group": "P2_1/c", "cell": {"a": 6.242, "b": 11.575, "c": 13.026, "beta": 106.2}, "sites": [["C", "4e", 0.0012, 0.1411, 0.3755], ["C", "4e", 0.1378, 0.6585, 0.6214], ["C", "4e", 0.1965, 0.7276, 0.5509], ["C", "4e", 0.2984, 0.5932, 0.4242], ["C", "4e", 0.3242, 0.6996, 0.4746], ["C", "4e", 0.4135, 0.2464, 0.6216], ["C", "4e", 0.4158, 0.5681, 0.3508], ["C", "4e", 0.4417, 0.1477, 0.1718], ["C", "4e", 0.4709, 0.7201, 0.9518], ["H", "4e", 0.1454, 0.6068, 0.0151], ["H", "4e", 0.1748, 0.5806, 0.6308], ["H", "4e", 0.2025, 0.5385, 0.4395], ["H", "4e", 0.3165, 0.1925, 0.6371], ["H", "4e", 0.3639, 0.1303, 0.2212], ["H", "4e", 0.3977, 0.0034, 0.8169], ["H", "4e", 0.4912, 0.6488, 0.986], ["N", "4e", 0.1185, 0.6608, 0.0551], ["S", "4e", 0.0148, 0.2319, 0.8081], ["S", "4e", 0.1218, 0.0164, 0.3578]]}}, "notes_on_the_results": {"notes": ["DFT reaches this structure both by itself and after a learned potential has taken the relaxation's first steps. No distortion of lower symmetry was looked for, except any that an order of spins or orbitals brings, so the crystal may be unstable against one.", "Its volume ends 7% smaller and its cell's a ends 11% shorter than in the measured structure from which it began. The calculation leaves out thermal and zero-point expansion.", "The strongest bonds, judged by their lengths, form separate C₉H₇NS₂ groups, and the shortest contact between those is H–S at 2.27 Å. Between atoms other than H it is N–S at 3.29 Å.", "No moments survive from a start with parallel spins.", "The band gap is direct, at the zone-boundary point k = (0.5, 0, 0). Here k is in the reciprocal axes of the conventional cell."]}, "run_times": {"relaxation_and_ground_state": ["The learned potential PET-MAD, first guess at the structure, which DFT may not use (76 atoms): 29 s on 4 vCPUs (Intel Xeon).", "r²SCAN+rVV10 single point, 2 runs (76 atoms, 12 k-points, spin-polarised): 12 to 16 s each on 16 vCPUs (AMD EPYC).", "r²SCAN+rVV10 relaxation, 5 runs (76 atoms): from 9 s (8 k-points, 2 steps) to 41 s (12 k-points, 15 steps) on 16 vCPUs, summing to 1.7 min.", "r²SCAN+rVV10 single point with band energies, 2 runs (76 atoms, 12 k-points): 15 s (bands at 17 k-points) and 31 s (bands at 62 k-points) on 16 vCPUs (AMD EPYC).", "Together these used 49 vCPU-minutes."]}}